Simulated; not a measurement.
{"reaction": "[Al(C₂H₄NO₂)(H₂O)₄]²⁺ + C₂H₄NO₂⁻ ⇌ [Al(C₂H₄NO₂)₂(H₂O)₂]⁺ + 2 H₂O", "what": "Binding of C₂H₄NO₂⁻, to give Al(III) with 2 × glycinate, at a net charge of +1", "ligand": {"name": "glycinate", "as_a_neutral_molecule": "C₂H₅NO₂", "SMILES_without_its_movable_protons,_and_with_its_donors_numbered": "[NH2:1]CC([O-:2])=[O:3]"}, "about": "An equilibrium in water at 25 °C and infinite dilution, of the sort that decides what wet etches, cleans and polishes dissolve and keep in solution. A complex here has one central atom, and is given in its lowest form found, with whatever number of bound waters that has. Ions and ligands are crossed to fill series, so many of these species would really precipitate, polymerise or react further, or form too slowly to be seen, and none of that is considered.", "series": ["Binding of C₂H₄NO₂⁻, to give M(III) with 2 × glycinate, at a net charge of +1", "Binding of L, with a charge of −1, to give Al(III) with 2 × L, at a net charge of +1", "Binding of C₂H₄NO₂⁻, to give Al(III) with n × glycinate, at a net charge of +3 − n"], "method": {"solvent": "There are two models of the water, both inside a continuum. The fuller one gives each solute 12 explicit outer waters, beyond any that are bound to its centre. The other has no outer waters. The continuum has no hydrogen bonds, and hydrates small or highly charged ions too weakly, so without outer waters a reaction that neutralises charge is often too favourable by many powers of ten.", "structures": "The learned potential OrbMol-v2, with a cheap continuum and corrections from DFT, searched the number of bound waters, the donors, the protons' places, the shape and the conformation. The lowest forms were then relaxed in B3LYP-D4 by PySCF, in C-PCM water with SMD's radii, with def2-SVP on H to F, def2-TZVP on heavier atoms (less the main groups' f functions), and diffuse functions on N, chalcogens and halogens. They were ranked by their free energy in ωB97M-V, the main method, less 8 kJ/mol for each bound water, which is our estimate of its gain from outer waters. The lowest was given outer waters, as were any close second and any likely form with one or two more bound waters, which may last only among outer ones. The lowest of those was then taken, by that method and the potential's vibrations, or by DFT's own where those were in doubt. It's used in every method. The model with no outer waters uses the form from which that cluster was begun, which needn't be its own lowest. Except under its clusters, a species is described below as it is with no outer waters.", "outer_waters": "The learned potential searched about 250 arrangements of the outer waters on that form, and B3LYP-D4 relaxed the whole of the likeliest cluster in which the solute keeps its protons and ligands. Its vibrations are from one-sided differences of DFT's forces, less the potential's estimate of their anharmonic error. A solute X has the chemical potential of X(H₂O)₁₂, less that of (H₂O)₁₂ at a twelfth of the liquid's concentration. One minimum so stands for the liquid's many arrangements. Bound waters may come off as it relaxes, which leaves more than 12 outer ones, and those further ones are subtracted at water's own chemical potential. The solute's conformation isn't searched again among the waters, so it may keep an inner hydrogen bond that they would really open. A free ligand, or an ion with only water's ligands, usually has the mean of two or three independent searches. Any CCSD(T) value with outer waters is ωB97M-V's, plus what CCSD(T) changes in the reaction without them, in which each proton is for this counted as H₃O⁺ less H₂O. There is none if a species has another form among the waters.", "free_energies": "All methods share the terms for nuclear motion: a rigid rotor with B3LYP-D4's unscaled harmonic vibrations, from differences of its forces, with Grimme's free-rotor entropy for modes under about 100 cm⁻¹. Small imaginary wavenumbers, which waters' nearly free turns often give, count as real. The terms include the spin's multiplicity and the symmetry number, which for a complex and its clusters is that of its donors on the nearest ideal polyhedron, halved if it's chiral and its ligand isn't. A linear complex has the whole molecule's, if that is larger. Other forms, conformers and orbital degeneracy aren't counted. Solutes are at 1 mol/L, and water is the pure liquid.", "energies": "Final energies are single points by PySCF, in the def2-TZVPD basis with density fitting, in SMD's continuum of water at 25 °C, with SMD18's radii for Br and I and at least 2 Å for each metal. Elements past Kr have def2's scalar-relativistic core potentials, and there is no other relativity, no spin–orbit coupling and no counterpoise correction. The second continuum is C-PCM, with 1.2 times the van der Waals radii (1.32 Å for H, and at least 2.4 Å for metals) and no surface tensions. The values in a vacuum are on the same structures. There most ions with two or more negative charges don't bind their last electrons, which only the basis holds in. CCSD(T) is a composite estimate of its basis limit in a vacuum, with ωB97M-V's solvation energy added: Hartree–Fock in quadruple zeta, MP2's correlation extrapolated from triple and quadruple zeta (both by PySCF), and Psi4's DLPNO-CCSD(T) less its local MP2 in triple zeta, with its normal cut-offs, but for a tight one on pairs and looser ones on triples. The bases are jun-cc-pV(n+d)Z for H, B to F and Al to Cl, cc-pwCVnZ for the d block, and aug-cc-pwCVnZ less its highest diffuse shell for the heavier p block, with core potentials from Cu on. The d block's outer cores and the heavier p block's d shells are correlated, and other cores are frozen. On 14 small reactions of ours, the local approximation was 0.014 eV (0.6% of their mean size) from canonical CCSD(T) on average, and at most 0.04 eV (3%), and bound every complex a little too weakly.", "water": "With outer waters, a water molecule's chemical potential is the step from (H₂O)₁₂ to (H₂O)₁₃, by the means of about 16 searches of each. Without them, it's that of one molecule in the continuum, at 55.34 mol/L.", "properties": "Charges, spins and Wiberg's bond orders are of ωB97M-V's orbitals in SMD, in intrinsic atomic orbitals that are built on the free atoms' Hartree–Fock orbitals. The frontier levels are that calculation's too, where the lowest empty one is often a diffuse state, and the dipole is about the centre of mass.", "tests": "Of 464 species that were searched again with twice the starts, 13 came out over 14 kJ/mol lower with outer waters, which is 2.5 powers of ten in a constant, and 13 as much higher. The largest fall was 25 kJ/mol. Of 925 searches of outer waters on ions that had several, 1 ended over 25 kJ/mol above their middle one, or the lower of two. Such a stray is left out, but wouldn't be noticed in a complex with a ligand, which nearly always has only one. In 189 reactions with no outer waters, ωB97M-V/def2-QZVPPD was 2.9 kJ/mol from the main method on average (4.2% of their free energies' mean size). In 189 reactions with no outer waters, ωB97M-V by Psi4 was 0.9 kJ/mol from the main method on average (1.3% of their free energies' mean size).", "runs": "The runs below include those on rival forms, whose warnings needn't apply to the forms that are used."}, "results": [{"model": "with 12 outer waters", "equation": "[Al(C₂H₄NO₂)(H₂O)₄]²⁺ + C₂H₄NO₂⁻ ⇌ [Al(C₂H₄NO₂)₂(H₂O)₂]⁺ + 2 H₂O", "known_error": "Against 553 binding constants that were measured, or follow from measured constants, ωB97M-V's values with 12 outer waters were 2.5 powers of ten off on average (50% of their mean size), with a mean error of +1.8. The other methods' average misses were: PBE0-D3(BJ) 3.3, r²SCAN-D4 2.9, CCSD(T) 2.5 (on 131). Between like-charged cases that differ only in the ion or the ligand, the 2741 changes were off by 67% of their measured mean size, and 92% of the 1754 of a power of ten or more had the right sign. Within one oxidation state, the 2708 changes were off by 67% of their measured mean size, and 92% of the 1736 of a power of ten or more had the right sign. The check of ωB97M-V, whose marks were 2 powers of ten, 50% and 85%, was missed. For the 172 with a ligand that we class, like this one, as binding by two donors, the mean error was +2.3, with a standard deviation of 1.8. For the 137 with this case's charges, the mean error was +1.3, with a standard deviation of 2.0. For the 10 with this ion, the mean error was +3.8, with a standard deviation of 4.7. For the 20 with this ligand, the mean error was +0.5, with a standard deviation of 1.9.", "scatter": "Independent searches of one solute's outer waters scatter by about 6 kJ/mol, which here is a standard deviation of about 1.5 in the value.", "log₁₀ K of binding": {"ωB97M-V": 7.5, "PBE0-D3(BJ)": 7.8, "r²SCAN-D4": 5.6, "CCSD(T)": 8.1}, "agreement": "The 4 methods agree in sign, and span 2.5, or 33% of ωB97M-V's value. They share the structures and the model of the water, whose errors aren't in that spread."}, {"model": "with no outer waters", "equation": "[Al(C₂H₄NO₂)(H₂O)₄]²⁺ + C₂H₄NO₂⁻ ⇌ [Al(C₂H₄NO₂)₂(H₂O)₂]⁺ + 2 H₂O", "known_error": "Against 553 binding constants that were measured, or follow from measured constants, ωB97M-V's values with no outer waters were 9.3 powers of ten off on average (185% of their mean size), with a mean error of +9.3. The other methods' average misses were: PBE0-D3(BJ) 10.0, r²SCAN-D4 10.1, LC-ωPBE-D3(BJ) 10.4, CCSD(T) 9.1 (on 188). Between like-charged cases that differ only in the ion or the ligand, the 2741 changes were off by 121% of their measured mean size, and 93% of the 1754 of a power of ten or more had the right sign. Within one oxidation state, the 2708 changes were off by 120% of their measured mean size, and 93% of the 1736 of a power of ten or more had the right sign. The check of ωB97M-V, whose marks were 2 powers of ten, 50% and 85%, was missed. For the 172 with a ligand that we class, like this one, as binding by two donors, the mean error was +9.8, with a standard deviation of 4.6. For the 137 with this case's charges, the mean error was +7.7, with a standard deviation of 4.2. For the 10 with this ion, the mean error was +20.4, with a standard deviation of 11.9. For the 20 with this ligand, the mean error was +7.0, with a standard deviation of 3.0.", "log₁₀ K of binding": {"ωB97M-V": 17.4, "PBE0-D3(BJ)": 18.2, "r²SCAN-D4": 16.9, "LC-ωPBE-D3(BJ)": 18.9, "CCSD(T)": 17.9}, "agreement": "The 5 methods agree in sign, and span 2.0, or 11% of ωB97M-V's value. They share the structures and the model of the water, whose errors aren't in that spread.", "in_another_continuum": {"ωB97M-V in C-PCM": 24.4}}], "free_energy's_parts_kJ_per_mol": {"ωB97M-V energy in a vacuum": -986.1, "ωB97M-V SMD solvation": 888.4, "B3LYP-D4 nuclear motion, with spin and symmetry": -1.4, "total with no outer waters": -99.1, "ωB97M-V change to the model with outer waters": 56.3, "total with 12 outer waters": -42.7}, "species": [{"species": "[Al(C₂H₄NO₂)(H₂O)₄]²⁺", "spin": "singlet", "coordination_number": 6, "shape": "octahedral", "opposite_each_other": ["H₂O and H₂O", "H₂O and amine N of C₂H₄NO₂", "H₂O and carboxyl O of C₂H₄NO₂"], "bonds_to_the_centre": [{"donor": "carboxyl O of C₂H₄NO₂", "B3LYP-D4_lengths_Å": [1.842], "ωB97M-V_bond_orders": [0.45]}, {"donor": "amine N of C₂H₄NO₂", "B3LYP-D4_lengths_Å": [2.006], "ωB97M-V_bond_orders": [0.37]}, {"donor": "H₂O", "B3LYP-D4_lengths_Å": [1.918, 1.919, 1.931, 1.934], "ωB97M-V_bond_orders": [0.37, 0.37, 0.36, 0.36]}], "ωB97M-V_charges_e": {"Al": 1.53, "C₂H₄NO₂": -0.43, "H₂O, on average": 0.23}, "most_positive_proton": {"on": "O", "ωB97M-V_charge_e": 0.46, "B3LYP-D4_bond_length_Å": 0.973}, "ωB97M-V_levels_eV": {"highest filled": -10.554, "lowest empty": 0.304}, "ωB97M-V_dipole_D": 22.75, "ωB97M-V_SMD_solvation_energy_kJ_per_mol": -1065.5, "CCSD_T1_diagnostic": 0.0117, "B3LYP-D4_zero_point_energy_kJ_per_mol": 454.6, "symmetry_number": 1, "searched": {"relaxations by the learned potential": 704, "constitutions ranked by DFT": 76, "forms that DFT began to relax": 20}, "other_forms": [{"form": "[Al(C₂H₅NO₂)(OH)(H₂O)₄]²⁺", "spin": "singlet", "shape": "octahedral", "donors": {"carboxyl O of C₂H₅NO₂": 1, "H₂O": 4, "OH": 1}, "the_ligands'_movable_protons_are_on": {"amine N": 1}, "free_energy_above_it_with_no_outer_waters_kJ_per_mol": {"ωB97M-V": 2.6, "PBE0-D3(BJ)": 2.8, "r²SCAN-D4": -6.5, "LC-ωPBE-D3(BJ)": 7.8}}, {"form": "[Al(C₂H₅NO₂)(OH)(H₂O)₃]²⁺", "spin": "singlet", "shape": "trigonal bipyramidal", "donors": {"carboxyl O of C₂H₅NO₂": 1, "OH": 1, "H₂O": 3}, "the_ligands'_movable_protons_are_on": {"amine N": 1}, "free_energy_above_it_with_no_outer_waters_kJ_per_mol": {"ωB97M-V": 22.5, "PBE0-D3(BJ)": 19.5, "r²SCAN-D4": 16.0, "LC-ωPBE-D3(BJ)": 25.1}}], "forms_compared_with_outer_waters": {"about": "Each is from its own search, and as DFT left it. Their free energies are by ωB97M-V and B3LYP-D4's vibrations, since the learned potential's were in doubt here.", "forms": [{"form": "[Al(C₂H₄NO₂)(H₂O)₄]²⁺", "spin": "singlet", "shape": "octahedral", "donors": {"amine N of C₂H₄NO₂": 1, "carboxyl O of C₂H₄NO₂": 1, "H₂O": 4}, "free_energy_kJ_per_mol": 0}, {"form": "[Al(C₂H₅NO₂)(OH)(H₂O)₄]²⁺", "spin": "singlet", "shape": "octahedral", "donors": {"carboxyl O of C₂H₅NO₂": 1, "H₂O": 4, "OH": 1}, "the_ligands'_movable_protons_are_on": {"amine N": 1}, "free_energy_kJ_per_mol": 12}]}, "its_clusters_with_outer_waters": [{"hydrogen_bonds_given_to_the_outer_waters": 9, "hydrogen_bonds_taken_from_them": 3, "ωB97M-V_charge_on_them_e": 0.62, "B3LYP-D4_bonds_to_the_centre_Å": {"carboxyl O of C₂H₄NO₂": [1.88], "amine N of C₂H₄NO₂": [2.03], "H₂O": [1.872, 1.892, 1.918, 1.958]}, "ωB97M-V_chemical_potential_less_that_with_no_outer_waters_kJ_per_mol": -70.5}]}, {"species": "C₂H₄NO₂⁻", "spin": "singlet", "most_positive_proton": {"on": "N", "ωB97M-V_charge_e": 0.298, "B3LYP-D4_bond_length_Å": 1.021}, "ωB97M-V_most_negative_donor's_charge_e": -0.8, "ωB97M-V_levels_eV": {"highest filled": -9.152, "lowest empty": 1.204}, "ωB97M-V_dipole_D": 8.14, "ωB97M-V_SMD_solvation_energy_kJ_per_mol": -314.9, "CCSD_T1_diagnostic": 0.0159, "B3LYP-D4_zero_point_energy_kJ_per_mol": 174.2, "symmetry_number": 1, "searched": {"relaxations by the learned potential": 132, "constitutions ranked by DFT": 1, "forms that DFT began to relax": 1}, "its_clusters_with_outer_waters": [{"hydrogen_bonds_given_to_the_outer_waters": 0, "hydrogen_bonds_taken_from_them": 6, "ωB97M-V_charge_on_them_e": -0.44, "ωB97M-V_chemical_potential_less_that_with_no_outer_waters_kJ_per_mol": -21.5}, {"hydrogen_bonds_given_to_the_outer_waters": 0, "hydrogen_bonds_taken_from_them": 6, "ωB97M-V_charge_on_them_e": -0.46, "ωB97M-V_chemical_potential_less_that_with_no_outer_waters_kJ_per_mol": -17.7}, {"hydrogen_bonds_given_to_the_outer_waters": 0, "hydrogen_bonds_taken_from_them": 5, "ωB97M-V_charge_on_them_e": -0.42, "ωB97M-V_chemical_potential_less_that_with_no_outer_waters_kJ_per_mol": -10.9}]}, {"species": "[Al(C₂H₄NO₂)₂(H₂O)₂]⁺", "spin": "singlet", "coordination_number": 6, "shape": "octahedral", "opposite_each_other": ["H₂O and amine N of C₂H₄NO₂", "H₂O and amine N of C₂H₄NO₂", "carboxyl O of C₂H₄NO₂ and carboxyl O of C₂H₄NO₂"], "bonds_to_the_centre": [{"donor": "carboxyl O of C₂H₄NO₂", "B3LYP-D4_lengths_Å": [1.85, 1.85], "ωB97M-V_bond_orders": [0.44, 0.44]}, {"donor": "amine N of C₂H₄NO₂", "B3LYP-D4_lengths_Å": [2.028, 2.028], "ωB97M-V_bond_orders": [0.36, 0.36]}, {"donor": "H₂O", "B3LYP-D4_lengths_Å": [1.955, 1.957], "ωB97M-V_bond_orders": [0.35, 0.35]}], "ωB97M-V_charges_e": {"Al": 1.46, "C₂H₄NO₂, on average": -0.45, "H₂O, on average": 0.22}, "most_positive_proton": {"on": "O", "ωB97M-V_charge_e": 0.451, "B3LYP-D4_bond_length_Å": 0.972}, "ωB97M-V_levels_eV": {"highest filled": -10.484, "lowest empty": 0.494}, "ωB97M-V_dipole_D": 3.62, "ωB97M-V_SMD_solvation_energy_kJ_per_mol": -430.4, "CCSD_T1_diagnostic": 0.0134, "B3LYP-D4_zero_point_energy_kJ_per_mol": 510.2, "symmetry_number": 1.0, "searched": {"relaxations by the learned potential": 792, "constitutions ranked by DFT": 96, "forms that DFT began to relax": 21}, "other_forms": [{"form": "[Al(C₂H₄NO₂)(C₂H₅NO₂)(OH)(H₂O)₂]⁺", "spin": "singlet", "shape": "octahedral", "donors": {"carboxyl O of C₂H₅NO₂": 1, "amine N of C₂H₄NO₂": 1, "carboxyl O of C₂H₄NO₂": 1, "H₂O": 2, "OH": 1}, "the_ligands'_movable_protons_are_on": {"amine N": 1}, "free_energy_above_it_with_no_outer_waters_kJ_per_mol": {"ωB97M-V": 17.6, "PBE0-D3(BJ)": 17.6, "r²SCAN-D4": 9.5, "LC-ωPBE-D3(BJ)": 22.5}}], "B3LYP-D4_harmonic_wavenumbers_cm⁻¹": "47 64 70 75 115 134 159 168 183 208 237 247 251 287 306 342 392 414 422 468 481 495 503 540 546 585 604 645 681 688 714 742 768 934 936 945 945 1062 1064 1133 1136 1165 1170 1318 1319 1336 1340 1368 1369 1419 1422 1586 1588 1592 1594 1694 1696 3088 3088 3151 3151 3480 3482 3539 3540 3732 3735 3804 3805", "B3LYP-D4_atoms_Å": "Al 0.000 0.000 0.000; N -1.729 -1.035 -0.225; C -1.672 -1.800 -1.493; C -0.251 -1.796 -2.050; O 0.576 -0.996 -1.448; O 0.049 -2.495 -3.016; H -2.564 -0.443 -0.203; H -1.828 -1.675 0.567; H -2.319 -1.325 -2.244; H -2.013 -2.836 -1.362; N -0.704 1.566 -1.080; C -1.439 2.483 -0.179; C -1.178 2.115 1.279; O -0.550 0.992 1.461; O -1.569 2.838 2.193; H 0.092 2.051 -1.502; H -1.298 1.285 -1.865; H -2.521 2.387 -0.351; H -1.164 3.532 -0.348; O 1.760 0.854 0.032; O 0.628 -1.372 1.244; H 2.070 1.241 0.868; H 2.516 0.390 -0.365; H 1.328 -1.977 0.946; H 0.842 -1.116 2.157", "forms_compared_with_outer_waters": {"about": "Each is from its own search, and as DFT left it. Their free energies are by ωB97M-V and the learned potential's vibrations, and are unsure by about 10 kJ/mol. ", "forms": [{"form": "[Al(C₂H₄NO₂)₂(H₂O)₂]⁺", "spin": "singlet", "shape": "octahedral", "donors": {"amine N of C₂H₄NO₂": 2, "carboxyl O of C₂H₄NO₂": 2, "H₂O": 2}, "free_energy_kJ_per_mol": 0}, {"form": "[Al(C₂H₄NO₂)(C₂H₅NO₂)(OH)(H₂O)₂]⁺", "spin": "singlet", "shape": "octahedral", "donors": {"carboxyl O of C₂H₅NO₂": 1, "amine N of C₂H₄NO₂": 1, "carboxyl O of C₂H₄NO₂": 1, "H₂O": 2, "OH": 1}, "the_ligands'_movable_protons_are_on": {"amine N": 1}, "free_energy_kJ_per_mol": 11}]}, "its_clusters_with_outer_waters": [{"hydrogen_bonds_given_to_the_outer_waters": 7, "hydrogen_bonds_taken_from_them": 2, "ωB97M-V_charge_on_them_e": 0.35, "B3LYP-D4_bonds_to_the_centre_Å": {"carboxyl O of C₂H₄NO₂": [1.863, 1.864], "amine N of C₂H₄NO₂": [2.031, 2.051], "H₂O": [1.896, 1.932]}, "ωB97M-V_chemical_potential_less_that_with_no_outer_waters_kJ_per_mol": -48.9}], "the_first_cluster's_B3LYP-D4_atoms_Å": "Al 0.000 0.000 0.000; N -1.820 -0.930 0.173; C -1.799 -2.152 -0.659; C -0.705 -2.029 -1.711; O 0.144 -1.085 -1.508; O -0.635 -2.808 -2.672; H -2.573 -0.319 -0.160; H -2.040 -1.163 1.144; H -2.766 -2.345 -1.143; H -1.554 -3.025 -0.035; N -0.796 1.553 -1.040; C -1.087 2.674 -0.127; C -0.588 2.352 1.275; O -0.205 1.137 1.463; O -0.560 3.218 2.162; H -0.111 1.862 -1.748; H -1.650 1.280 -1.543; H -2.171 2.852 -0.057; H -0.620 3.609 -0.466; O 1.744 0.619 -0.411; O 0.708 -1.330 1.209; H 2.286 1.156 0.230; H 2.354 -0.004 -0.899; H 1.410 -1.937 0.830; H 1.101 -0.962 2.047; O 1.780 -2.022 -3.852; H 0.914 -2.350 -3.504; H 2.104 -2.705 -4.459; O 1.216 2.690 -2.902; H 1.507 1.959 -3.489; H 1.996 2.878 -2.340; O 4.486 1.095 -3.040; H 3.746 1.021 -3.682; H 4.224 1.836 -2.448; O 2.163 0.624 -4.561; H 1.955 -0.324 -4.381; H 2.075 0.738 -5.519; O 2.608 -2.858 0.163; H 3.282 -3.136 0.801; H 3.066 -2.251 -0.461; O 4.364 -0.396 1.998; H 4.226 -0.973 1.231; H 3.551 -0.509 2.542; O 1.752 2.404 3.463; H 0.878 2.752 3.163; H 2.022 2.953 4.214; O 3.322 2.034 1.196; H 2.802 2.283 1.995; H 3.852 1.248 1.473; O 1.952 -0.343 3.381; H 1.830 0.630 3.514; H 1.789 -0.757 4.242; O 3.561 3.134 -1.342; H 4.001 3.997 -1.351; H 3.527 2.856 -0.399; O 3.353 -1.037 -1.753; H 3.919 -0.339 -2.169; H 2.829 -1.418 -2.495; O -3.451 0.514 -1.912; H -4.173 1.135 -2.093; H -3.470 -0.109 -2.655"}], "run_times": ["a search by a learned potential (OrbMol-v2, with a cheap continuum), with single points by B3LYP-D4 in C-PCM water in PySCF, 4 runs (3 to 25 atoms): 18 to 674 s each on 8 vCPUs (AMD EPYC, Intel Xeon).", "relaxation of the likeliest forms by B3LYP-D4 in C-PCM water, in PySCF, 5 runs (25 to 28 atoms): 281 to 791 s each on 8 vCPUs (AMD EPYC, Intel Xeon).", "a search by a learned potential (OrbMol-v2, with a cheap continuum), with single points and forces by B3LYP-D4 in C-PCM water in PySCF, 2 runs (25 atoms): 540 to 559 s each on 8 vCPUs (AMD EPYC, Intel Xeon).", "relaxation of the likeliest forms by B3LYP-D4 in C-PCM water, in PySCF, 2 runs (3 to 9 atoms): 17 to 30 s each on 4 vCPUs (AMD EPYC).", "vibrations by B3LYP-D4 in C-PCM water, in PySCF, 2 runs (3 to 9 atoms): 5 to 64 s each on 4 vCPUs (AMD EPYC, Intel Xeon).", "def2-TZVPD single points in PySCF, in four functionals in SMD water, and in ωB97M-V also in C-PCM and a vacuum, 13 runs (3 to 25 atoms): 11 to 1,388 s each on 4 vCPUs (AMD EPYC, Intel Xeon).", "vibrations by B3LYP-D4 in C-PCM water, in PySCF, 5 runs (22 to 28 atoms): 433 to 1,190 s each on 16 vCPUs (AMD EPYC, Intel Xeon).", "a search of outer waters by a learned potential (OrbMol-v2, with a cheap continuum), 7 runs (45 to 64 atoms): 710 to 1,543 s each on 32 vCPUs (AMD EPYC, Intel Xeon).", "relaxation with outer waters by B3LYP-D4 in C-PCM water, in PySCF, 6 runs (45 to 61 atoms): 525 to 1,232 s each on 16 vCPUs (AMD EPYC, Intel Xeon).", "def2-TZVPD single points in PySCF, in three functionals in SMD water, 4 runs (58 to 64 atoms): 710 to 1,178 s each on 32 vCPUs (AMD EPYC, Intel Xeon).", "vibrations with outer waters by B3LYP-D4 in C-PCM water, in PySCF, 12 runs (45 to 61 atoms): 1,414 to 2,383 s each on 32 vCPUs (AMD EPYC, Intel Xeon).", "def2-TZVPD single points in PySCF, in three functionals in SMD water, 3 runs (45 atoms): 602 to 894 s each on 16 vCPUs (AMD EPYC).", "a search by a learned potential (OrbMol-v2, with a cheap continuum), with single points and forces by B3LYP-D4 in C-PCM water in PySCF, 3 runs (31 atoms): 852 to 1,535 s each on 16 vCPUs (AMD EPYC, Intel Xeon).", "relaxation of the likeliest forms by B3LYP-D4 in C-PCM water, in PySCF (31 atoms): 328 s on 16 vCPUs (Intel Xeon).", "def2-TZVPD single points in PySCF, in four functionals in SMD water, and in ωB97M-V also in C-PCM and a vacuum, 3 runs (28 to 31 atoms): 726 to 1,024 s each on 8 vCPUs (AMD EPYC).", "relaxation with outer waters by B3LYP-D4 in C-PCM water, in PySCF (64 atoms): 1,606 s on 32 vCPUs (AMD EPYC)."]}